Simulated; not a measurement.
{"formula": "Sr2GaNbO6", "space_group": "I4/m", "property": "point defect", "of": {"defect": "Mg on Ga's site"}, "method": {"name": "HSE06 supercell at one k-point, with the atoms held where r²SCAN left them after a search in PBEsol, and corrected for its size", "program": "VASP 6.6.1, with our DFT code for the band gap and the permittivities, and pydefect 0.10.1 for the correction", "known_error": "Only two deep acceptors' levels were checked, which were 0.06 and 0.13 eV deeper than measured; it binds localised holes less deeply than our study in r²SCAN, by up to 2 eV in the widest gaps."}, "notes": ["Charges from +1 to −1 were calculated, in a supercell of 60 atoms whose images lie 9.6 Å apart. There, at one mean-value k-point, away from Γ, VASP relaxed ten defect structures with PBEsol, and then, with r²SCAN, the best at each charge that the defect held. A relaxation stops, often at its first step in the second functional, once it is predicted to gain under 4 meV more in the first or 8 meV in the second, and that gain is counted. One that runs out of steps may have up to 50 meV left. The size correction (after Kumagai and Oba) uses a static permittivity of 28 to 31 by axis.", "This Mg has no valence electron left to give once the defect's charge is −1, so at +1 the further holes are on the host's atoms. Only the nearest neighbours are listed, so longer bonds may be left out.", "In such a compound of Nb, HSE06's gap may be too wide as well as too narrow, and the levels' depths err with it.", "The remaining notes are on the crystal's structure and ground state.", "In a wide-gap oxide of Ti, V, Nb, Ta, Mo or W, the gap in r²SCAN is typically 0 to 15% below the measured edge of absorption, by our tests."], "caution": "Some of these results are doubtful; see the notes after them.", "structure": {"cell": {"a": 5.562, "c": 7.929}, "sites": [["Sr", "4d", 0, 0.5, 0.25], ["Ga", "2a", 0, 0, 0], ["Nb", "2b", 0, 0, 0.5], ["O", "4e", 0, 0, 0.2501], ["O", "8h", 0.2218, 0.2779, 0]], "relaxed_in": "r²SCAN", "starting_structure": "a calculated one from the Materials Cloud three-dimensional crystals database, as copied in the data set Massive Atomic Diversity"}, "values": {"host_band_gap_eV": 4.96, "stable_charges": null, "transition_levels": [{"charges": "+1/-1", "above_valence_band_eV": null, "below_conduction_band_eV": null}]}, "ground_state": {"method": "r²SCAN", "program": "our DFT code", "energy_above_hull_meV_per_atom": 0, "magnetic_order": "none"}, "notes_on_the_results": {"notes": ["VASP then ran HSE06 on three of the defect's structures and on the perfect cell, with the atoms held. Those are the states that were stable in r²SCAN or might become so, and the hybrid hasn't tested any other charge. The valence-band top is the perfect cell's highest level, moved by r²SCAN's step from its k-point to the true top, and the gap of 5.0 eV is HSE06's by our DFT code.", "The study in r²SCAN has these doubts. A hole traps itself beside it by 0.52 eV, and in the perfect crystal by 0.39 eV, so the defect hardly binds it, and the energy and levels at a charge of 0 aren't counted. The hybrid ran only on its structures, so a level beside a charge of 0 isn't settled here either.", "As the Fermi level rises through the gap, the defect's charge seems to go from +1 to −1. (+1/−1) isn't settled: at a charge of 0, the study in r²SCAN, with self-interaction taken out, traps its hole, and the hybrid binds it less than that study does, and by under 0.6 eV if at all, on a structure from that study. Whatever that state's energy, the charges +1 and −1 cross 0.53 eV above the valence-band top and 4.43 eV below the conduction-band bottom, so the acceptor level is at least that deep. The charge of +1 may not be stable at all, since the state at a charge of 0 may lie lower.", "Counting from the valence-band top, the study from r²SCAN's energies, in the same gap, has (+1/0) at 0.35 eV; (0/−1) at 0.52 eV. That study's energy at a charge of 0 isn't plain r²SCAN's, whose self-interaction tends to spread a carrier. The trapped hole's energy is taken from its orbital, as calculated in the same structure without that carrier. Not all of that study's levels are settled.", "At a charge of −1, it has 6 O at 2.02 Å, where Ga had 6 O at 1.98 Å. At a charge of +1, it has 6 O at 1.92 to 2.03 Å, where Ga had 6 O at 1.98 Å, and one O atom has moved 1.1 Å off its site, and two O have formed a bond of 1.53 Å.", "At a charge of +1, HSE06 leaves a force of 1.1 eV/Å, net of any in the perfect cell, on an atom, so that state might gain up to some tenths of an eV by relaxing. With self-interaction taken out, the study in r²SCAN traps a hole 0.52 eV from the valence-band top, at a charge of 0. Methods can differ by half an eV or more on such a carrier, even on one structure.", "These further numbers aren't settled. A state at a charge of 0 isn't counted, since a carrier is bound less than in r²SCAN with its self-interaction taken out. If it is counted, then by HSE06's own states, at +1, 0 and −1, the metastable (0/−1) lies 0.28 eV above the valence-band top."]}, "run_times": {"this_property": ["Our DFT code, r²SCAN single point (10 atoms, 4×4×4 k-mesh): 7 s on 4 vCPUs (AMD EPYC).", "Our DFT code, HSE06 single point with band energies (10 atoms, 4×4×4 k-mesh, bands at 4 k-points): 27 s on 16 vCPUs (AMD EPYC).", "Our DFT code, r²SCAN single point with band energies (10 atoms, 6×6×6 k-mesh, bands at 4 k-points): 10 s on 4 vCPUs (AMD EPYC).", "Our DFT code, r²SCAN DFPT Γ-point phonons, permittivity and Born charges with their ground state (10 atoms, 4×4×4 k-mesh, further k-points of its own for the field's response): 14 s on 16 vCPUs (AMD EPYC).", "pydefect, finite-size charge corrections, 18 runs: 2 to 3 s each on 4 vCPUs (AMD EPYC), summing to 37 s.", "Its runs, timed or not, include those on the perfect crystal, and the semilocal search for the defect's structures."]}}